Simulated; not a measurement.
{"formula": "EuMgF4", "space_group": "Cmcm", "property": "electric field gradients and quadrupole couplings", "method": {"name": "r²SCAN", "program": "dft", "known_error": "In our tests on 74 crystals, none a known magnet or with a U, 83 quadrupole couplings lay typically 10% from the measured ones, but small ones can be far off, and in four salts with nearly degenerate d orbitals Fe's Mössbauer splittings were mostly 1.6 to 3 times too large."}, "notes": ["The gradients are for atoms at rest. Vzz is the tensor's principal value of largest size. A coupling is the size of eQVzz/h, for the isotope's tabulated quadrupole moment Q (Stone, IAEA, INDC(NDS)-0833, 2021). A site's number counts its element's sites in the structure's order.", "Spin–orbit coupling is left out, which can move the gradients at and beside Eu. In our tests it moved some heavy elements' by next to nothing, and Bi's in Bi₂Se₃ by over half.", "We haven't compared a gradient at Eu with measurement, so the known error doesn't cover it.", "The gradients are those of the magnetic state, whose order, uneven filling of the orbitals or slight distortion can give a site a gradient or an asymmetry that the structure's symmetry forbids. Where it makes a site's atoms differ, the largest is given. An NQR line leaves out the hyperfine field of that order, which would split it.", "The remaining notes are on the crystal's structure and ground state.", "A real form can lie above another if it is made at high pressure or temperature. DFT can also misrank two forms, as r²SCAN puts rutile above anatase, and hcp Co above bcc.", "r²SCAN can make the volume of a compound of divalent Eu 5% too small.", "r²SCAN puts europium's filled 4f states too high, so the real gap may be much wider than r²SCAN's.", "r²SCAN can choose the wrong magnetic order, or give one to a crystal that really has none."], "caution": "Some of these results are doubtful; see the notes after them.", "values": {"sites": {"Eu": {"Vzz_1e21_V_per_m2": 17.3, "asymmetry": 0.52, "isotope": "151Eu", "quadrupole_coupling_size_MHz": 377, "highest_NQR_line_MHz": 108}, "Mg": {"Vzz_1e21_V_per_m2": 1.09, "asymmetry": 0.02, "Vzz_axis": "along a (towards a neighbouring F)", "isotope": "25Mg", "quadrupole_coupling_size_MHz": 5.23, "highest_NQR_line_MHz": 1.57}, "F1": {"Vzz_1e21_V_per_m2": 3.08, "asymmetry": 0.18}, "F2": {"Vzz_1e21_V_per_m2": -3.45, "asymmetry": 0.92}, "F3": {"Vzz_1e21_V_per_m2": -1.07, "asymmetry": 0.16}}}, "structure": {"cell": {"a": 4.04, "b": 14.453, "c": 5.515}, "sites": [["Eu", "4c", 0, 0.3396, 0.25], ["Mg", "4c", 0, 0.0911, 0.25], ["F", "4a", 0, 0, 0], ["F", "4c", 0, 0.5991, 0.25], ["F", "8f", 0, 0.1886, 0.0022]], "relaxed_in": "r²SCAN", "starting_structure": "a calculated one from the Materials Project"}, "ground_state": {"method": "r²SCAN", "program": "dft", "energy_above_hull_meV_per_atom": 54, "magnetic_order": "ferromagnetic", "kind_of_order_is_decided_in_this_method": false}, "notes_on_the_results": {"notes": ["Where the asymmetry is near 1, Vzz's sign and axis say little.", "The remaining notes are on the crystal's structure and ground state.", "Another structure of this formula, one built by analogy in space group Cmc2_1, lies 35 meV per atom below the crystal.", "The magnetic order is undecided, since the lowest states are too close to rank with confidence.", "The gap depends on the order: in r²SCAN and on the same k-points, another state, with opposed spins and no net moment, has a gap that is 0.21 eV wider."]}, "run_times": {"this_property": ["r²SCAN single point with electric field gradients (12 atoms, 240 k-points, spin-polarised): 50 s on 4 vCPUs (AMD EPYC)."]}}